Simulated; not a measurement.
{"material": "amorphous As₄₈Ge₁₇S₃₀Te₅", "family": "selector and phase-change alloys", "design": {"base": "As", "second": "Te", "second_percent": 5, "third": "Ge", "third_percent": 17, "fourth": "S", "fourth_percent": 30}, "nominal_atomic_percent": {"As": 48.0, "Ge": 17.0, "S": 30.0, "Te": 5.0}, "method": "A learned potential (a NEP) cooled 6 melts of about 100 atoms (starting temperature 1200 K) at 0.7 K/ps, under 0.3 GPa, and another, PET-MAD, annealed them. r²SCAN+rVV10 then relaxed each glass's atoms and volume at 0 K. The melts were cooled under a load, which was chosen to bring six trial glasses near their measured densities. So fast a quench leaves more disorder than a real glass has, and the composition may really crystallise or unmix. VASP then calculated the cells in r²SCAN+rVV10 at one k-point, without spin. A cell counts as relaxed if no force is over 0.15 eV/Å. A learned potential proposes how the ions follow a strain or a field, and directions in which it slides are pinned. That can leave one cell's modulus a fifth too high. The moduli are Voigt's averages, an upper bound. Neighbours are counted within 0.4 Å of the sum of their covalent radii but not across four-membered rings, and their means are over the atoms. The mean bond length averages each kind of bond's median. The formation energy is from the elements' crystals and molecules, whose runs had their own cutoff and k-meshes, with no correction. The electrons' responses are plain r²SCAN's. The spectrum is of independent electrons on a finer mesh, with the empty bands raised by HSE06's shift. Tauc's line is fitted where α is 100,000 to 400,000 per cm. The index is at 1550 nm, from that spectrum alone. The index leaves out the defects' absorption, below the Tauc gap or under 0.25 eV in r²SCAN. A nearly gapless cell's index can be a fifth from the others'.", "check_against_measurements": {"summary": "Against measurements on chalcogenide films and glasses, this method's mean error, and its root-mean-square error in a change, were: density 3% low and 4% (32 cases, and 1 with no value); Young's modulus 14% low and 20% (32 cases); index 7% high and 11% (18 cases); dielectric constant κ 4% high and 24% (8 cases, and 2 with no value); Tauc gap 22% low and 29% (27 cases). Over amorphous materials of all sorts, they were 1% high and 2% for 50 bond lengths, and 1% high and 13% for 53 coordination numbers. Between like materials the Tauc gap did no better than predicting no change. There were too few cases to judge dielectric constant κ. No formation energy or thermal conductivity was compared.", "properties": {"density": {"bar": "met", "least_change_taken_as_resolved": "10%"}, "Young's modulus": {"bar": "missed, with an error in a change of 20%, against a bar of 13% and 44% for predicting no change", "least_change_taken_as_resolved": "22%"}, "refractive index": {"bar": "missed, with an error in a change of 11%, against a bar of 3.5% and 22% for predicting no change", "least_change_taken_as_resolved": "13%"}, "mean bond length": {"bar": "missed, with an error in a change of 2.7% among films, against a bar of 2% and 22% for predicting no change", "least_change_taken_as_resolved": "4%"}, "mean coordination number": {"bar": "missed, with an error in a change of 13% (15% among films), against a bar of 10% and 69% for predicting no change", "least_change_taken_as_resolved": "17%"}}, "failed": {"Tauc gap, between like materials": "an error in a change of 29%, against a bar of 9% and 24% for predicting no change"}}, "remarks": ["Tauc's line is fitted to the cells' mean r²SCAN spectrum of independent electrons, raised by that much, where α is 100,000 to 400,000 cm⁻¹."], "density_g_per_cm3": {"mean": 4.039, "standard_error": 0.019, "cells": 6}, "youngs_modulus_gpa": {"mean": 25.829, "standard_error": 1.916, "cells": 6}, "refractive_index": {"mean": 3.149, "standard_error": 0.038, "cells": 4}, "static_dielectric_constant": {"mean": 12.072, "standard_error": 1.137, "cells": 3}, "tauc_gap_ev": {"mean": 1.176, "standard_error": 0.088, "cells": 4}, "mean_coordination": {"mean": 2.817, "standard_error": 0.01, "cells": 6}, "mean_bond_length_angstrom": {"mean": 2.403, "standard_error": 0.001, "cells": 6}, "formation_energy_ev_per_atom": {"mean": -0.032, "standard_error": 0.004, "cells": 6}, "reuss_lower_bound_on_youngs_modulus_gpa": 23.798, "neighbours": {"As": {"As": {"number": 2.104, "median_distance_angstrom": 2.495}, "Ge": {"number": 0.365, "median_distance_angstrom": 2.485}, "S": {"number": 0.385, "median_distance_angstrom": 2.27}, "Te": {"number": 0.16, "median_distance_angstrom": 2.64}}, "Ge": {"As": {"number": 1.029, "median_distance_angstrom": 2.485}, "Ge": {"number": 0.176, "median_distance_angstrom": 2.51}, "S": {"number": 2.461, "median_distance_angstrom": 2.25}, "Te": {"number": 0.186, "median_distance_angstrom": 2.626}}, "S": {"As": {"number": 0.617, "median_distance_angstrom": 2.27}, "Ge": {"number": 1.394, "median_distance_angstrom": 2.25}}, "Te": {"As": {"number": 1.533, "median_distance_angstrom": 2.64}, "Ge": {"number": 0.633, "median_distance_angstrom": 2.626}, "Te": {"number": 0.067, "median_distance_angstrom": 2.739}}}, "spectrum": {"note": "Near and below the gap it includes the defect states that so fast a quench leaves.", "photon_energy_ev": [0.2, 0.7, 1.2, 1.7, 2.2, 2.7, 3.2, 3.7, 4.2], "epsilon_2": [0.0, 0.064, 1.205, 2.906, 4.869, 7.203, 8.571, 9.675, 10.256]}, "notes_on_the_results": {"remarks": ["Cell 3 gave no response to a field. The electrons didn't reach self-consistency.", "HSE06's highest filled and lowest empty levels at Γ, which may be a defect's, lie 0.90, 0.93, 1.07, 1.22 eV apart in the cells. It puts the six levels on each side of the gap 0.41 eV further apart, on average, than r²SCAN does.", "The cells' own indices are 3.252, 3.149, 3.114, 3.079, and those cells' mean density is 4.032 g/cm³."]}, "run_times": ["melt and quench on a learned NEP in LAMMPS, and an anneal on PET-MAD-S 1.6, 6 runs (100 atoms): 1,122 to 1,269 s each on 4 vCPUs (AMD EPYC).", "r²SCAN+rVV10 relaxation in VASP, 6 runs (100 atoms): 509 to 2,890 s each on 16 vCPUs (AMD EPYC).", "r²SCAN response to a field in VASP, 3 runs (100 atoms): 1,355 to 2,629 s each on 16 vCPUs (AMD EPYC, Intel Xeon).", "r²SCAN+rVV10 force constants in VASP, 3 runs (100 atoms): 433 to 729 s each on 16 vCPUs (AMD EPYC, Intel Xeon).", "r²SCAN+rVV10 elastic constants in VASP, 6 runs (100 atoms): 596 to 1,744 s each on 16 vCPUs (AMD EPYC, Intel Xeon).", "HSE06 levels in VASP, 4 runs (100 atoms): 111 to 230 s each on 16 vCPUs (AMD EPYC, Intel Xeon).", "r²SCAN optical spectrum in VASP, 4 runs (100 atoms): 518 to 652 s each on 16 vCPUs (AMD EPYC, Intel Xeon).", "r²SCAN response to a field in VASP, with no result: 3,947 s on 16 vCPUs (AMD EPYC)."]}